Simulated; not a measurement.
{"formula": "C14H26CoO20S2", "space_group": "P-1", "property": "orbital make-up of the electronic states", "method": {"name": "r²SCAN+U+rVV10 (U = 2.3 eV on Co), with Löwdin's projections of the states", "program": "our DFT code", "known_error": "In our tests on eleven compounds of Cr to Ni, VASP's U, which acts on other orbitals than our DFT code's, gave the d states 1 to 9 points more of the valence edge, in one made the lowest empty state another band's, and moved the d states' centre up by up to 0.4 eV and the anion's p down by up to 0.6 in the five where those were compared, while another choice of orbitals often changes a share by 10 to 60% of itself."}, "notes": ["Our DFT code projects the states on free atoms' orbitals, made orthogonal by Löwdin's method, and our own script averages over energy, so counts and shares are approximate.", "A shell's centre is the mean energy of the middle 80% of its filled states, over all its element's atoms, and its marks are the means around their 10% and 90% points. Its count includes its share of the bonds, so a formally empty shell has one too.", "Energies are from the valence-band top, and states are counted down to −12 eV. A shell may have gaps between its marks, so its centre is a mean and needn't be a level. Weight in a distant band can pull a mark far out, and the centre too.", "The U lowers the filled states of the shell that it acts on and raises the empty ones, so these figures depend on its size.", "The shares of the highest filled and the lowest empty state are means over any states that are degenerate with them. Those within 0.3 eV can differ, since a flatter band nearby can outweigh that state.", "The rest of the states lies in shells that aren't named, such as most elements' outer s, or in no orbital, as between the atoms. Most metals' empty p shells aren't projected on, so their neighbours' counts and shares take in part of that weight.", "The remaining notes are on the crystal's structure and ground state.", "In our tests on oxides, the gap in r²SCAN with a U missed measured ones by 0.5 eV on average, and was about as often too wide as too narrow.", "r²SCAN+U+rVV10 can choose the wrong magnetic order, or give one to a crystal that really has none."], "caution": "Some of these results are doubtful; see the notes after them.", "values": {"filled_shells": {"Co 3d": {"electrons_per_atom": 7.2, "centre_eV": -2.18, "lower_mark_eV": -5.5, "upper_mark_eV": -0.3}, "H 1s": {"electrons_per_atom": 0.4, "centre_eV": -7.19, "lower_mark_eV": -9.9, "upper_mark_eV": -4.0}, "C 2p": {"electrons_per_atom": 2.7, "centre_eV": -5.3, "lower_mark_eV": -10.2, "upper_mark_eV": -1.1}, "O 2p": {"electrons_per_atom": 4.9, "centre_eV": -4.42, "lower_mark_eV": -8.3, "upper_mark_eV": -1.8}, "S 3p": {"electrons_per_atom": 1.5, "centre_eV": -7.34, "lower_mark_eV": -10.7, "upper_mark_eV": -4.8}}, "shares_within_0.3_eV_of_the_valence_band_top_percent": {"C 2p": 45, "Co 3d": 27, "O 2p": 27, "the rest": 1}, "shares_within_0.3_eV_of_the_conduction_band_bottom_percent": {"C 2p": 79, "O 2p": 16, "the rest": 4}, "shares_of_the_highest_filled_state_percent": {"C 2p": 68, "O 2p": 31, "the rest": 1}, "shares_of_the_lowest_empty_state_percent": {"C 2p": 81, "O 2p": 15, "the rest": 4}, "other_spins_edge_below_the_valence_band_top_eV": 0.0, "other_spins_edge_above_the_conduction_band_bottom_eV": 0.0, "top_and_bottom_have_opposite_spins": false}, "structure": {"cell": {"a": 6.894, "b": 6.958, "c": 13.657, "alpha": 91.68, "beta": 90.24, "gamma": 119.58}, "sites": [["Co", "1a", 0, 0, 0], ["H", "2i", 0.0972, 0.7327, 0.3452], ["H", "2i", 0.1036, 0.1352, 0.818], ["H", "2i", 0.0896, 0.2156, 0.3865], ["H", "2i", 0.1227, 0.9171, 0.8258], ["H", "2i", 0.2041, 0.4431, 0.0734], ["H", "2i", 0.1425, 0.6621, 0.5794], ["H", "2i", 0.1917, 0.4315, 0.9607], ["H", "2i", 0.2919, 0.1716, 0.6186], ["H", "2i", 0.3038, 0.8918, 0.081], ["H", "2i", 0.3361, 0.3276, 0.2437], ["H", "2i", 0.3699, 0.7237, 0.2043], ["H", "2i", 0.4126, 0.1493, 0.0883], ["H", "2i", 0.5412, 0.779, 0.1235], ["C", "2i", 0.258, 0.2438, 0.3932], ["C", "2i", 0.31, 0.6888, 0.5876], ["C", "2i", 0.3356, 0.2206, 0.4846], ["C", "2i", 0.3589, 0.7604, 0.4103], ["C", "2i", 0.3874, 0.6624, 0.6769], ["C", "2i", 0.3958, 0.3041, 0.3135], ["C", "2i", 0.4455, 0.7454, 0.5061], ["O", "2i", 0.0555, 0.3234, 0.7559], ["O", "2i", 0.0641, 0.6742, 0.7675], ["O", "2i", 0.131, 0.3399, 0.0176], ["O", "2i", 0.1486, 0.0533, 0.8613], ["O", "2i", 0.1559, 0.7301, 0.4119], ["O", "2i", 0.2023, 0.1687, 0.561], ["O", "2i", 0.2855, 0.0162, 0.0604], ["O", "2i", 0.3307, 0.6124, 0.8641], ["O", "2i", 0.3804, 0.7096, 0.1335], ["O", "2i", 0.468, 0.7965, 0.3344], ["S", "2i", 0.1986, 0.5657, 0.7734]], "relaxed_in": "r²SCAN+U+rVV10 (U = 2.3 eV on Co)", "starting_structure": "a measured one from the Crystallography Open Database"}, "ground_state": {"method": "r²SCAN+U+rVV10", "program": "our DFT code", "energy_above_hull_meV_per_atom": 102, "magnetic_order": "ferromagnetic", "kind_of_order_is_decided_in_this_method": false}, "notes_on_the_results": {"notes": ["What a shell has below the lowest energy that is counted, as in the 2s bands of N, O and F, is left out, so its count can be short. That limit may run through a band here, so the marks and centres of C 2p and S 3p may depend on it.", "The remaining notes are on the crystal's structure and ground state.", "Its volume ends 6% smaller than in the measured structure from which it began. The calculation leaves out thermal and zero-point expansion.", "The magnetic order is undecided, since the lowest states are too close to rank with confidence.", "The electrons with a U may settle in several states, and this is the lowest that a search found in this cell."]}, "run_times": {"this_property": ["Our DFT code, r²SCAN+U+rVV10 single point with density of states (63 atoms, 60 k-points, 360-point k-mesh for the density of states, spin-polarised): 12 min on 16 vCPUs (Intel Xeon)."]}}